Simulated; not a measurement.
{"formula": "Ni5Pt7", "space_group": "Pmm2", "property": "relaxed structure and formation energy", "method": {"name": "r²SCAN", "program": "our DFT code", "known_error": "On magnetic metals in our tests, it missed measured formation enthalpies by 0.08 eV per atom and volumes by 2% on average. Its competing phases and elements may have used any of our builds. Put on one zero, their energies agreed within 0.13 meV per atom in nine of ten, but about one magnetic run in fifty ended in another state."}, "notes": ["A learned potential took the relaxation's first steps, and DFT finished it. No distortion of lower symmetry was looked for, except any that an order of spins or orbitals brings, so the crystal may be unstable against one.", "The values with spin–orbit coupling rest on a further run, with no atom moved and the spins started along c. All the others leave it out. In our tests on six compounds, our DFT code and VASP differed by 0.01 eV per atom on average in the coupling's effect on the formation energy.", "The hull is built from a list of measured and predicted phases of these elements, in the same method. Most of those were relaxed by a learned potential and then loosely by DFT, which in a few left the potential's cell as it was.", "In our tests the cohesive energies of 22 transition metals missed by 0.4 eV per atom on average, and a compound carries its elements' errors in proportion.", "The states at the Fermi level are averaged over about 0.1 eV.", "A label such as Ni1 counts that element's sites, in the structure's order.", "The formation energy is relative to ferromagnetic fcc Ni and fcc Pt.", "r²SCAN can give a metal moments that are too large, or that the real one lacks, and can choose the wrong order."], "structure": {"cell": {"a": 2.718, "b": 8.051, "c": 7.502}, "sites": [["Ni", "1a", 0, 0, 0], ["Ni", "2g", 0, 0.3278, 0.4874], ["Ni", "2h", 0.5, 0.1618, 0.2356], ["Pt", "1a", 0, 0, 0.4666], ["Pt", "1d", 0.5, 0.5, 0.262], ["Pt", "1d", 0.5, 0.5, 0.726], ["Pt", "2g", 0, 0.3216, 1.0023], ["Pt", "2h", 0.5, 0.1662, 0.7352]], "relaxed_in": "r²SCAN", "before_relaxation": {"source": "a calculated one from the Alexandria database", "space_group": "Pmm2", "cell": {"a": 2.731, "b": 8.109, "c": 7.546}, "sites": [["Ni", "1a", 0, 0, 0], ["Ni", "2g", 0, 0.326, 0.4821], ["Ni", "2h", 0.5, 0.1628, 0.2346], ["Pt", "1a", 0, 0, 0.465], ["Pt", "1d", 0.5, 0.5, 0.2599], ["Pt", "1d", 0.5, 0.5, 0.72], ["Pt", "2g", 0, 0.3249, 0.9989], ["Pt", "2h", 0.5, 0.165, 0.7351]]}}, "values": {"formation_energy_eV_per_atom": -0.098, "energy_above_hull_meV_per_atom": 30, "cohesive_energy_eV_per_atom": 5.35, "band_gap_eV": 0.0, "states_at_fermi_level_per_eV_per_atom": 0.61, "unenhanced_sommerfeld_coefficient_mJ_per_K2_per_mol_of_atoms": 1.44, "density_g_per_cm3": 16.78, "volume_Å3_per_atom": 13.68, "magnetic_order": "ferromagnetic", "kind_of_order_is_decided_in_this_method": true, "net_moment_μB_per_formula_unit": 6.75, "formation_energy_with_spin_orbit_eV_per_atom": -0.087, "band_gap_with_spin_orbit_eV": 0.0, "states_at_fermi_level_with_spin_orbit_per_eV_per_atom": 0.67, "dimensions_of_bonding": 3, "is_polar": true, "nearest_neighbours_Å": {"Ni–Pt": 2.56, "Ni–Ni": 2.58}, "neighbours": {"Ni1": "6 Ni (4 at 2.58 and 2 at 2.72 Å) and 6 Pt (2 at 2.59 and 4 at 2.75 Å) [cuboctahedron]", "Ni2": "7 Pt (2 at 2.57, 3 at 2.64 and 2 at 2.65 Å) and 5 Ni (2 at 2.68, 2 at 2.72 and 1 at 2.77 Å) [cuboctahedron]", "Ni3": "5 Pt (4 at 2.56 and 1 at 2.73 Å) and 7 Ni at 2.58 to 2.72 Å [cuboctahedron]", "Pt1": "6 Ni (4 at 2.56 and 2 at 2.64 Å) and 6 Pt (2 at 2.72 and 4 at 2.77 Å) [cuboctahedron]", "Pt2": "6 Ni (4 at 2.57 and 2 at 2.73 Å) and 6 Pt (2 at 2.72 and 4 at 2.78 Å) [cuboctahedron]", "Pt3": "4 Ni at 2.64 Å and 8 Pt (2 at 2.69, 2 at 2.72 and 4 at 2.87 Å) [cuboctahedron]", "Pt4": "3 Ni (2 at 2.56 and 1 at 2.59 Å) and 9 Pt (4 at 2.72, 2 at 2.78 and 3 at 2.87 Å) [cuboctahedron]", "Pt5": "4 Ni (2 at 2.65 and 2 at 2.75 Å) and 8 Pt at 2.68 to 2.77 Å [cuboctahedron]"}, "lowest_mixture_of_other_formulas": [{"formula": "NiPt2", "space_group": "I4/mmm", "share_of_atoms": 0.5, "formation_energy_eV_per_atom": -0.125, "structure_is_from": "Alexandria"}, {"formula": "NiPt", "space_group": "P4/mmm", "share_of_atoms": 0.5, "formation_energy_eV_per_atom": -0.132, "structure_is_from": "the Materials Project"}], "energy_above_that_mixture_meV_per_atom": 30}, "notes_on_the_results": {"notes": ["Another structure of this formula, one from Alexandria in space group C2/m, lies 16 meV per atom above the crystal."]}, "run_times": {"relaxation_and_ground_state": ["The learned potential PET-OMat, first guess at the structure, which DFT may not use (12 atoms): 9 s on 4 vCPUs (AMD EPYC).", "Our DFT code, r²SCAN single point, 3 runs (12 atoms): from 30 s (264 k-points, light settings) to 74 s (252 k-points, spin-polarised, light settings) on 4 vCPUs (AMD EPYC), summing to 2.3 min.", "Our DFT code, r²SCAN single point, 41 runs (spin-polarised): from 10 s (12 atoms, 264 k-points, light settings) to 2.1 min (24 atoms, 280 k-points) on 16 vCPUs (AMD EPYC), summing to 34 min.", "Our DFT code, r²SCAN relaxation, 3 runs (spin-polarised): from 32 s (12 atoms, 240 k-points, 5 steps) to 2.2 min (24 atoms, 280 k-points, 4 steps) on 16 vCPUs (AMD EPYC), summing to 4.2 min.", "Our DFT code, r²SCAN single point with band energies (12 atoms, 560 k-points, bands at 245 k-points, spin-polarised): 78 s on 16 vCPUs (AMD EPYC).", "Our DFT code, r²SCAN single point with density of states (12 atoms, 132 k-points, 1,056-point k-mesh for the density of states, spin-polarised): 39 s on 16 vCPUs (AMD EPYC).", "Our DFT code, r²SCAN+SOC single point with density of states (12 atoms, 132 k-points, 1,056-point k-mesh for the density of states): 1.8 min on 16 vCPUs (AMD EPYC).", "Together these used 11 vCPU-hours."]}}